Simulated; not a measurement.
{"material": "amorphous SiO₂/largely crystalline HfO₂ with an oxide layer of 75% Sr and 25% Nb", "family": "dipole layers between amorphous silica and largely crystalline hafnia", "design": {"dopant": "Nb", "codopant": "Sr", "share": 75}, "added_cations_1e14_per_cm2": {"Nb": 1.81, "Sr": 5.44}, "method": "Learned potentials made this structure. NEP89 quenched the two films, and PET-MAD relaxed them, and then, with every mass set to 25 u, melted the middle of the stack at 5000 K, held it at 3200 K for 4.5 ps, cooled it to 1400 K in 9 ps and then to 100 K, and relaxed it. r²SCAN at 500 eV (PAW, Γ point, dipole correction) then relaxed it for up to 12 steps, towards 0.12 eV/Å. Atoms tagged 0 stayed where the potentials put them, and those tagged 2 moved as one body. The undoped stacks' and crystalline oxides' values were calculated beforehand in the DFT code, with the same PAW files. A threshold shift is the vacuum step of a blank, which is the same stack with a layer of HfO₂, less this stack's.", "check_against_measurements": "This method missed its check: for six elements, differences between mean shifts were 0.32 V off, where 0.25 was allowed and predicting no change gives 0.44. That supports a large change's direction, and not its size. The other quantities are unchecked. No measured shift was compared for Nb. Measured with Sr alone, in other stacks: the most negative of five caps of unknown dose (Kirsch et al., Applied Physics Letters, 2008), whose shifts were 0.25 to 0.6 V in size (Sivasubramani et al., VLSI Symposium 2007).", "limits": "There is no silicon channel, gate metal or fixed charge, and the layer was put at the interface by hand. The potentials have no explicit long-range electrostatics. PET-MAD's energies favour large dipoles more than r²SCAN's do, so it probably exaggerates differences between layers. The slab's free faces can set its gap. The melt's height is fixed by an assumed volume for each oxide, which the added thickness mostly repeats.", "note": "This is one small glass. Its step scatters from glass to glass by 0.6 to 1.2 V, depending on the layer, so only the mean of many is a prediction. A state's shares are as the DFT code divides it among the atoms, and another division would give other shares.", "zero_of_the_shifts": "The blank only adds HfO₂ to HfO₂, which should shift nothing, yet its vacuum step lies 0.26 ± 0.05 V from that of the stack with no layer, for an unknown cause. So the zero of these shifts is unsure by about that much, and those from the blank were mostly more negative than the measured ones.", "threshold_shift_of_all_cells_V": {"mean": -0.974, "standard_error": 0.083, "cells": 128, "mean_from_the_stack_with_no_layer": -0.709}, "r2SCAN": {"vacuum_step_hafnia_less_silica_eV": -1.652, "slab_gap_eV": 2.293, "highest_filled_state_shares": {"Si": 0.03, "O": 0.95, "Hf": 0.0, "Nb": 0.0, "Sr": 0.02}, "lowest_empty_state_shares": {"Si": 0.0, "O": 0.31, "Hf": 0.06, "Nb": 0.63, "Sr": 0.01}, "threshold_shift_V": 0.109, "largest_force_left_eV_per_angstrom": 0.096, "dopants": {"Nb": {"effective_coordination_number": 5.23, "oxygen_bond_angstrom": 1.962, "share_of_its_oxygens_on_Si": 0.0, "share_of_its_oxygens_on_Hf": 0.82}, "Sr": {"effective_coordination_number": 4.97, "oxygen_bond_angstrom": 2.505, "share_of_its_oxygens_on_Si": 0.5, "share_of_its_oxygens_on_Hf": 0.5}}, "Si_O_Si_bridges": 43, "oxygens_on_one_Si": 9, "O_O_bonds": 0}, "structure_from_the_learned_potentials": {"cell_angstrom": [10.5, 10.5, 29.0], "elements": "Si O Si Si Si O O O O Si O O Si O O O O O Si O O Si O O Si Si O Si O Si O O O O Si O O Si O Si O O O Si Si O Si Si Si O Si O O O Si O O O O O O O O Si O O O O O Si O O Hf O Hf O O O O O O Hf O O O Hf Hf O Hf O O Hf Hf Hf O O Hf O Hf O O Hf Hf Hf O Hf O O O Hf O O Hf Hf Hf O O O O O O Hf O O Hf O O O O O O O O O O Hf O O Hf Hf O O O O Nb Sr Sr Sr O O O O O O O Sr Nb Sr O O Sr O O", "tags": "0000100111000100000111001101100111011011100001101100001110011011110010002212121222122121222221112111211221222211221221211221112222211111121111111111111111111111111", "positions_angstrom": [[8.664, 9.329, 6.156], [10.185, 8.838, 6.095], [7.684, 6.596, 6.009], [7.259, 2.282, 8.435], [8.009, 8.684, 11.411], [2.057, 10.131, 6.077], [5.978, 1.662, 7.642], [2.571, 5.574, 11.1], [3.805, 9.032, 14.905], [2.773, 2.366, 9.019], [9.453, 3.037, 5.163], [3.985, 9.291, 7.553], [4.941, 5.082, 6.183], [10.231, 0.023, 9.243], [10.035, 4.465, 7.412], [1.264, 8.725, 8.141], [8.048, 9.364, 7.676], [1.68, 3.224, 8.209], [7.469, 8.053, 8.476], [5.714, 1.269, 11.277], [3.696, 7.368, 9.627], [4.907, 10.047, 14.302], [6.226, 5.941, 5.666], [8.746, 0.332, 5.546], [5.236, 4.379, 9.139], [3.964, 6.416, 10.966], [8.416, 2.32, 7.32], [9.21, 0.734, 10.347], [4.106, 3.217, 9.297], [5.539, 1.998, 6.096], [4.389, 0.881, 5.825], [0.188, 6.137, 12.266], [1.257, 8.92, 10.891], [7.946, 1.36, 9.591], [3.386, 0.126, 6.867], [1.105, 3.69, 12.028], [0.405, 5.007, 9.824], [2.026, 5.938, 6.03], [8.876, 10.068, 11.429], [5.367, 10.239, 11.331], [6.719, 3.694, 9.031], [6.88, 1.986, 5.173], [7.811, 8.13, 5.408], [4.512, 8.522, 8.854], [0.859, 4.606, 8.326], [10.071, 1.85, 11.108], [1.067, 2.102, 11.683], [1.22, 8.806, 6.52], [1.053, 5.142, 11.32], [5.115, 5.326, 10.439], [9.922, 4.499, 5.783], [8.8, 5.603, 5.387], [1.813, 5.718, 7.631], [5.887, 7.891, 8.335], [9.75, 6.937, 13.335], [1.653, 1.197, 12.833], [8.513, 7.617, 12.51], [4.932, 5.23, 7.786], [3.539, 5.602, 5.564], [2.179, 1.908, 10.45], [4.378, 10.065, 12.652], [0.9, 5.006, 5.266], [4.681, 9.712, 9.948], [0.791, 9.363, 9.509], [8.152, 8.019, 9.929], [9.295, 6.054, 14.629], [4.967, 3.49, 5.872], [1.839, 7.519, 5.777], [0.028, 8.114, 14.156], [8.409, 1.913, 5.749], [7.998, 6.759, 7.624], [3.024, 1.074, 8.11], [6.221, 5.27, 22.312], [7.333, 3.52, 22.021], [4.595, 0.02, 19.687], [10.054, 0.018, 21.824], [6.505, 5.116, 16.247], [7.663, 1.771, 23.835], [0.712, 0.192, 18.197], [4.854, 1.768, 23.787], [10.053, 3.513, 21.819], [3.557, 0.018, 23.41], [8.073, 6.751, 19.039], [2.085, 0.017, 22.018], [7.334, 0.023, 22.022], [2.025, 8.962, 18.241], [0.969, 1.768, 22.301], [5.862, 5.304, 20.07], [0.971, 8.768, 22.303], [2.412, 8.769, 23.833], [2.412, 1.77, 23.826], [8.809, 3.518, 23.408], [0.971, 5.266, 22.302], [9.921, 3.452, 19.675], [8.703, 1.807, 19.719], [6.03, 10.329, 18.225], [6.222, 8.772, 22.31], [5.921, 3.366, 18.305], [9.864, 7.132, 19.783], [1.372, 5.352, 16.269], [4.805, 0.021, 21.827], [4.474, 7.09, 19.675], [1.911, 5.312, 18.386], [8.808, 0.02, 23.41], [7.665, 5.269, 23.837], [2.042, 1.784, 18.322], [10.106, 1.769, 23.78], [4.855, 5.269, 23.786], [2.083, 7.018, 22.02], [6.218, 1.771, 22.311], [8.68, 8.868, 19.986], [5.953, 1.667, 20.187], [3.557, 7.017, 23.412], [3.555, 3.518, 23.41], [9.865, 0.086, 19.649], [10.052, 7.017, 21.82], [4.855, 8.768, 23.783], [0.278, 6.712, 18.087], [2.412, 5.268, 23.832], [3.265, 3.88, 14.398], [3.462, 8.826, 19.934], [8.811, 7.018, 23.411], [7.665, 8.774, 23.837], [0.708, 1.791, 20.17], [4.494, 3.586, 19.731], [3.316, 5.33, 19.968], [4.804, 7.018, 21.827], [10.107, 5.266, 23.776], [4.804, 3.518, 21.828], [2.084, 3.52, 22.015], [10.107, 8.763, 23.779], [0.702, 3.457, 18.168], [2.972, 7.072, 18.156], [6.04, 8.714, 20.171], [0.714, 8.751, 19.988], [10.311, 7.286, 16.15], [8.537, 4.201, 18.401], [7.333, 7.022, 22.027], [7.167, 1.587, 18.396], [6.838, 5.299, 18.176], [4.915, 1.124, 14.628], [8.568, 8.126, 16.861], [3.442, 1.81, 19.83], [0.482, 5.281, 20.138], [7.352, 8.648, 18.554], [4.014, 2.242, 12.598], [8.707, 3.938, 15.791], [8.233, 10.276, 15.512], [4.326, 7.041, 12.367], [5.848, 7.282, 18.084], [1.145, 8.644, 16.49], [6.502, 9.096, 11.636], [0.153, 3.176, 14.678], [7.464, 1.937, 16.475], [2.262, 2.081, 16.333], [5.255, 7.063, 14.621], [1.727, 3.63, 15.402], [4.95, 2.954, 16.073], [3.256, 0.042, 18.06], [8.434, 10.37, 18.109], [2.043, 9.272, 13.223], [6.349, 9.323, 14.545], [3.258, 3.733, 18.039]]}, "structure_after_r2SCAN": {"cell_angstrom": [10.5, 10.5, 29.0], "elements": "Si O Si Si Si O O O O Si O O Si O O O O O Si O O Si O O Si Si O Si O Si O O O O Si O O Si O Si O O O Si Si O Si Si Si O Si O O O Si O O O O O O O O Si O O O O O Si O O Hf O Hf O O O O O O Hf O O O Hf Hf O Hf O O Hf Hf Hf O O Hf O Hf O O Hf Hf Hf O Hf O O O Hf O O Hf Hf Hf O O O O O O Hf O O Hf O O O O O O O O O O Hf O O Hf Hf O O O O Nb Sr Sr Sr O O O O O O O Sr Nb Sr O O Sr O O", "tags": "0000100111000100000111001101100111011011100001101100001110011011110010002212121222122121222221112111211221222211221221211221112222211111121111111111111111111111111", "positions_angstrom": [[8.664, 9.329, 6.156], [10.185, 8.838, 6.095], [7.684, 6.596, 6.009], [7.259, 2.282, 8.435], [7.971, 8.776, 11.343], [2.057, 10.131, 6.077], [5.978, 1.662, 7.642], [2.578, 5.686, 11.193], [4.148, 9.343, 14.904], [2.764, 2.364, 9.014], [9.453, 3.037, 5.163], [3.985, 9.291, 7.553], [4.941, 5.082, 6.183], [10.304, 0.071, 9.24], [10.035, 4.465, 7.412], [1.264, 8.725, 8.141], [8.048, 9.364, 7.676], [1.68, 3.224, 8.209], [7.469, 8.053, 8.476], [5.658, 1.417, 11.039], [3.706, 7.351, 9.605], [5.096, 10.423, 14.178], [6.226, 5.941, 5.666], [8.746, 0.332, 5.546], [5.228, 4.376, 9.134], [4.0, 6.458, 10.969], [8.416, 2.32, 7.32], [9.252, 0.765, 10.316], [4.085, 3.228, 9.303], [5.539, 1.998, 6.096], [4.389, 0.881, 5.825], [0.11, 6.226, 12.121], [1.387, 9.037, 10.9], [7.966, 1.354, 9.575], [3.386, 0.126, 6.867], [1.114, 3.752, 11.969], [0.432, 5.047, 9.803], [2.026, 5.938, 6.03], [8.925, 10.09, 11.393], [5.333, 10.393, 11.205], [6.714, 3.695, 9.03], [6.88, 1.986, 5.173], [7.811, 8.13, 5.408], [4.512, 8.522, 8.854], [0.859, 4.606, 8.326], [10.041, 1.91, 11.11], [1.044, 2.155, 11.674], [1.22, 8.806, 6.52], [1.062, 5.213, 11.29], [5.092, 5.3, 10.453], [9.922, 4.499, 5.783], [8.8, 5.603, 5.387], [1.813, 5.718, 7.631], [5.887, 7.891, 8.335], [9.729, 7.105, 13.154], [1.612, 1.28, 12.846], [8.366, 7.68, 12.465], [4.932, 5.23, 7.786], [3.539, 5.602, 5.564], [2.153, 1.913, 10.441], [4.433, 10.287, 12.579], [0.9, 5.006, 5.266], [4.597, 9.741, 9.916], [0.88, 9.418, 9.514], [8.156, 8.025, 9.919], [9.358, 6.283, 14.498], [4.967, 3.49, 5.872], [1.839, 7.519, 5.777], [0.013, 8.342, 13.854], [8.409, 1.913, 5.749], [7.998, 6.759, 7.624], [3.024, 1.074, 8.11], [6.257, 5.597, 21.921], [7.369, 3.847, 21.631], [4.659, 0.29, 19.304], [10.09, 0.345, 21.433], [6.579, 5.457, 15.878], [7.7, 2.098, 23.445], [0.767, 0.436, 17.796], [4.891, 2.095, 23.397], [10.089, 3.84, 21.429], [3.593, 0.344, 23.02], [8.166, 7.045, 18.714], [2.121, 0.344, 21.628], [7.37, 0.349, 21.631], [2.086, 9.184, 17.858], [1.005, 2.094, 21.91], [5.936, 5.636, 19.671], [1.007, 9.094, 21.912], [2.449, 9.095, 23.442], [2.448, 2.097, 23.436], [8.845, 3.844, 23.018], [1.007, 5.593, 21.911], [10.011, 3.78, 19.236], [8.775, 2.159, 19.281], [6.114, 10.59, 17.849], [6.258, 9.099, 21.919], [6.032, 3.696, 17.936], [9.928, 7.505, 19.436], [1.311, 5.757, 15.998], [4.841, 0.347, 21.437], [4.592, 7.413, 19.285], [2.026, 5.672, 18.081], [8.844, 0.347, 23.02], [7.702, 5.596, 23.447], [2.101, 1.999, 17.971], [10.143, 2.095, 23.389], [4.891, 5.596, 23.395], [2.119, 7.344, 21.629], [6.255, 2.098, 21.92], [8.722, 9.215, 19.595], [6.007, 1.968, 19.786], [3.594, 7.344, 23.021], [3.591, 3.844, 23.02], [9.925, 0.412, 19.265], [10.088, 7.343, 21.429], [4.891, 9.094, 23.392], [0.557, 7.317, 17.835], [2.448, 5.594, 23.441], [3.143, 4.177, 14.182], [3.501, 9.095, 19.554], [8.847, 7.345, 23.02], [7.701, 9.101, 23.446], [0.764, 2.102, 19.767], [4.564, 3.905, 19.328], [3.38, 5.648, 19.646], [4.84, 7.345, 21.436], [10.143, 5.593, 23.386], [4.84, 3.845, 21.437], [2.12, 3.846, 21.624], [10.143, 9.09, 23.388], [0.833, 3.757, 17.745], [3.16, 7.344, 17.745], [6.069, 9.014, 19.793], [0.762, 9.134, 19.687], [10.502, 7.511, 15.844], [8.68, 4.56, 17.931], [7.369, 7.348, 21.636], [7.218, 1.864, 18.0], [6.955, 5.62, 17.803], [4.967, 1.51, 14.389], [8.683, 8.418, 16.587], [3.522, 2.141, 19.42], [0.531, 5.61, 19.72], [7.457, 8.959, 18.11], [3.976, 2.47, 12.381], [8.632, 4.156, 15.334], [8.602, 10.662, 15.161], [4.483, 7.131, 12.306], [5.983, 7.609, 17.668], [1.36, 8.921, 15.991], [6.487, 9.264, 11.489], [0.188, 3.368, 14.53], [7.503, 2.205, 16.094], [2.375, 2.297, 16.029], [5.689, 7.488, 14.397], [1.715, 3.904, 15.286], [4.992, 3.39, 15.728], [3.314, 0.296, 17.724], [8.528, 10.71, 17.701], [2.202, 9.438, 13.36], [6.619, 9.85, 14.286], [3.359, 4.147, 17.605]]}, "run_times": ["melt and quench of 2 cells with the learned potential PET-MAD, 64 runs (163 atoms): 3,030 to 8,620 s each on 4 vCPUs (AMD EPYC, Intel Xeon).", "r²SCAN relaxation, 128 runs (163 atoms): 146 to 1,236 s each on 16 vCPUs (AMD EPYC, Intel Xeon).", "HSE06 single point, 4 runs (163 atoms): 432 to 804 s each on 16 vCPUs (AMD EPYC)."]}